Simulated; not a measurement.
{"formula": "Ba4SrMn2O9", "space_group": "P321", "property": "electric field gradients and quadrupole couplings", "method": {"name": "r²SCAN+U (U = 1.7 eV on Mn)", "program": "dft", "known_error": "In our tests on 74 crystals, none a known magnet or with a U, 83 quadrupole couplings lay typically 10% from the measured ones, but small ones can be far off, and in four salts with nearly degenerate d orbitals Fe's Mössbauer splittings were mostly 1.6 to 3 times too large."}, "notes": ["The gradients are for atoms at rest. Vzz is the tensor's principal value of largest size. A coupling is the size of eQVzz/h, for the isotope's tabulated quadrupole moment Q (Stone, IAEA, INDC(NDS)-0833, 2021). A site's number counts its element's sites in the structure's order.", "The gradients are those of the magnetic state, whose order, uneven filling of the orbitals or slight distortion can give a site a gradient or an asymmetry that the structure's symmetry forbids. Where it makes a site's atoms differ, the largest is given. An NQR line leaves out the hyperfine field of that order, which would split it.", "The remaining notes are on the crystal's structure and ground state.", "In our tests on oxides, the gap in r²SCAN with a U missed measured ones by 0.5 eV on average, and was about as often too wide as too narrow.", "r²SCAN+U can choose the wrong magnetic order, or give one to a crystal that really has none."], "caution": "Some of these results are doubtful; see the notes after them.", "values": {"sites": {"Ba1": {"Vzz_1e21_V_per_m2": -14.0, "asymmetry": 0.98, "isotope": "137Ba", "quadrupole_coupling_size_MHz": 79.7, "highest_NQR_line_MHz": 45.7}, "Ba2": {"Vzz_1e21_V_per_m2": 11.6, "asymmetry": 0.27, "isotope": "137Ba", "quadrupole_coupling_size_MHz": 66.0, "highest_NQR_line_MHz": 33.4}, "Ba3": {"Vzz_1e21_V_per_m2": -8.95, "asymmetry": 0.38, "isotope": "137Ba", "quadrupole_coupling_size_MHz": 51.0, "highest_NQR_line_MHz": 26.1}, "Sr1": {"Vzz_1e21_V_per_m2": -19.7, "asymmetry": 0.0, "isotope": "87Sr", "quadrupole_coupling_size_MHz": 145, "highest_NQR_line_MHz": 24.2}, "Sr2": {"Vzz_1e21_V_per_m2": -21.7, "asymmetry": 0.0, "isotope": "87Sr", "quadrupole_coupling_size_MHz": 160, "highest_NQR_line_MHz": 26.7}, "Mn1": {"Vzz_1e21_V_per_m2": -0.65, "asymmetry": 0.0, "Vzz_axis": "along c", "isotope": "55Mn", "quadrupole_coupling_size_MHz": 5.21, "highest_NQR_line_MHz": 1.56}, "Mn2": {"Vzz_1e21_V_per_m2": -0.72, "asymmetry": 0.0, "Vzz_axis": "along c", "isotope": "55Mn", "quadrupole_coupling_size_MHz": 5.73, "highest_NQR_line_MHz": 1.72}, "Mn3": {"Vzz_1e21_V_per_m2": -0.6, "asymmetry": 0.0, "Vzz_axis": "along c", "isotope": "55Mn", "quadrupole_coupling_size_MHz": 4.79, "highest_NQR_line_MHz": 1.44}, "O1": {"Vzz_1e21_V_per_m2": -6.92, "asymmetry": 0.14, "isotope": "17O", "quadrupole_coupling_size_MHz": 4.29, "highest_NQR_line_MHz": 1.28}, "O2": {"Vzz_1e21_V_per_m2": 6.84, "asymmetry": 0.1, "isotope": "17O", "quadrupole_coupling_size_MHz": 4.24, "highest_NQR_line_MHz": 1.27}, "O3": {"Vzz_1e21_V_per_m2": -6.69, "asymmetry": 0.16, "isotope": "17O", "quadrupole_coupling_size_MHz": 4.14, "highest_NQR_line_MHz": 1.24}, "O4": {"Vzz_1e21_V_per_m2": 7.56, "asymmetry": 0.17, "isotope": "17O", "quadrupole_coupling_size_MHz": 4.68, "highest_NQR_line_MHz": 1.4}, "O5": {"Vzz_1e21_V_per_m2": 7.24, "asymmetry": 0.23, "isotope": "17O", "quadrupole_coupling_size_MHz": 4.48, "highest_NQR_line_MHz": 1.33}}}, "structure": {"cell": {"a": 10.116, "c": 8.438}, "sites": [["Ba", "3e", 0.3612, 0, 0], ["Ba", "3f", 0.3257, 0, 0.5], ["Ba", "6g", 0.0305, 0.6919, 0.7386], ["Sr", "1a", 0, 0, 0], ["Sr", "2d", "1/3", "2/3", 0.2474], ["Mn", "2c", 0, 0, 0.3472], ["Mn", "2d", "1/3", "2/3", 0.591], ["Mn", "2d", "1/3", "2/3", 0.9], ["O", "3f", 0.8567, 0, 0.5], ["O", "6g", 0.007, 0.1628, 0.2221], ["O", "6g", 0.1801, 0.5261, 0.7467], ["O", "6g", 0.1835, 0.6807, 0.0254], ["O", "6g", 0.1833, 0.6769, 0.4681]], "relaxed_in": "r²SCAN+U (U = 1.7 eV on Mn)", "starting_structure": "a guess, made by putting other elements into another crystal's structure, and relaxing or resizing it with learned potentials"}, "ground_state": {"method": "r²SCAN+U", "program": "dft", "energy_above_hull_meV_per_atom": 0, "magnetic_order": "antiferromagnetic"}, "notes_on_the_results": {"notes": ["By Löwdin's projections, Mn1's d orbitals hold 5.02 electrons, and dxy + dx²−y² − (dxz + dyz)/2 − dz² is 0.00, with z along the axis of Vzz; Mn2's d orbitals hold 5.03 electrons, and dxy + dx²−y² − (dxz + dyz)/2 − dz² is −0.01, with z along the axis of Vzz; Mn3's d orbitals hold 5.03 electrons, and dxy + dx²−y² − (dxz + dyz)/2 − dz² is 0.00, with z along the axis of Vzz. These counts move charge from anions to cations, so they compare only between sites with like neighbours, and to about 0.03 electron. A positive imbalance makes Vzz more positive, but uneven p orbitals, which aren't counted, often outweigh it.", "Where the asymmetry is near 1, Vzz's sign and axis say little."]}, "run_times": {"this_property": ["r²SCAN+U single point with electric field gradients (48 atoms, 80 k-points, spin-polarised): 1.9 min on 16 vCPUs (AMD EPYC).", "r²SCAN+U single point (48 atoms, 80 k-points, spin-polarised): 3.0 min on 16 vCPUs (AMD EPYC).", "Together these used 80 vCPU-minutes."]}}